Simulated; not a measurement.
{"formula": "Li3Mg2F7", "space_group": "Cmc2_1", "property": "Bader charges", "method": {"name": "r²SCAN, with Bader's analysis of the density", "program": "our DFT code", "known_error": "In our tests on over 100 crystals, our DFT code's and VASP's mean charges of an element differed by 0.01 e in the median, and by about 0.3 e at most, in perchlorates, where our DFT code's match a calculation with all the electrons."}, "notes": ["A Bader charge is not an oxidation state: in a salt it's usually smaller, and in an alloy it also counts how the atoms share the space.", "Our own script averages the atoms' charges, and gives any maximum of the density on a bond between two like atoms of a non-metal or metalloid to those atoms.", "The remaining notes are on the crystal's structure and ground state.", "The gap of a halide in r²SCAN is typically 25 to 35% too narrow, by our tests."], "structure": {"cell": {"a": 17.777, "b": 5.07, "c": 5.194}, "sites": [["Li", "4a", 0, 0.2484, 0], ["Li", "8b", 0.2031, 0.2738, 0.0788], ["Mg", "8b", 0.1048, 0.2476, 0.5297], ["F", "4a", 0, 0.1173, 0.6036], ["F", "8b", 0.0758, 0.4194, 0.2037], ["F", "8b", 0.1349, 0.0806, 0.8527], ["F", "8b", 0.2074, 0.3757, 0.453]], "relaxed_in": "r²SCAN", "starting_structure": "a calculated one from the Alexandria database"}, "values": {"mean_charges_e": {"Li": 0.92, "Mg": 1.79, "F": -0.91}, "mean_basin_volumes_Å3": {"Li": 3.1, "Mg": 4.4, "F": 14.1}}, "ground_state": {"method": "r²SCAN", "program": "our DFT code", "energy_above_hull_meV_per_atom": 35, "magnetic_order": "none"}, "run_times": {"this_property": ["Our DFT code, r²SCAN single point with Bader charges (24 atoms, 200 k-points): 15 s on 16 vCPUs (Intel Xeon)."]}}